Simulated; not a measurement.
{"formula": "Ni3Pt13", "space_group": "Amm2", "property": "electric field gradients and quadrupole couplings", "method": {"name": "r²SCAN", "program": "our DFT code", "known_error": "These runs use our DFT code's usual PAW data, as the ground state did."}, "notes": ["The gradients are for atoms at rest. Vzz is the tensor's principal value of largest size. A coupling is the size of eQVzz/h, for the isotope's tabulated quadrupole moment Q (Stone, IAEA, INDC(NDS)-0833, 2021). A site's number counts its element's sites in the structure's order.", "Spin–orbit coupling is left out, which can move the gradients at and beside Pt. In our tests it moved some heavy elements' by next to nothing, and Bi's in Bi₂Se₃ by over half.", "The gradients are those of the magnetic state, whose order, uneven filling of the orbitals or slight distortion can give a site a gradient or an asymmetry that the structure's symmetry forbids. Where it makes a site's atoms differ, the largest is given. An NQR line leaves out the hyperfine field of that order, which would split it.", "The remaining notes are on the crystal's structure and ground state.", "r²SCAN can give a metal moments that are too large, or that the real one lacks, and can choose the wrong order."], "caution": "Some of these results are doubtful; see the notes after them.", "structure": {"cell": {"a": 7.758, "b": 7.778, "c": 7.756}, "sites": [["Ni", "2a", 0, 0, 0], ["Ni", "4c", 0.2497, 0, 0.2507], ["Pt", "2a", 0, 0, 0.4912], ["Pt", "2b", 0.5, 0, 0.0093], ["Pt", "2b", 0.5, 0, 0.4981], ["Pt", "4c", 0.2445, 0, 0.752], ["Pt", "4d", 0, 0.242, 0.246], ["Pt", "4e", 0.5, 0.248, 0.2526], ["Pt", "8f", 0.2455, 0.2457, 0.001]], "relaxed_in": "r²SCAN", "starting_structure": "a calculated one from the Alexandria database"}, "values": {"sites": {"Ni1": {"Vzz_1e21_V_per_m2": 4.72, "asymmetry": 0.11, "isotope": "61Ni", "quadrupole_coupling_size_MHz": 18.5, "highest_NQR_line_MHz": 9.27}, "Ni2": {"Vzz_1e21_V_per_m2": 2.52, "asymmetry": 0.09, "isotope": "61Ni", "quadrupole_coupling_size_MHz": 9.87, "highest_NQR_line_MHz": 4.94}, "Pt1": {"Vzz_1e21_V_per_m2": 1.95, "asymmetry": 0.35, "Vzz_axis": "along a"}, "Pt2": {"Vzz_1e21_V_per_m2": 1.83, "asymmetry": 0.77, "Vzz_axis": "along c"}, "Pt3": {"Vzz_1e21_V_per_m2": 1.88, "asymmetry": 0.46, "Vzz_axis": "along c"}, "Pt4": {"Vzz_1e21_V_per_m2": 3.23, "asymmetry": 0.45, "Vzz_axis": "along its bonds to Ni and Pt"}, "Pt5": {"Vzz_1e21_V_per_m2": 3.23, "asymmetry": 0.03, "Vzz_axis": "towards a neighbouring Ni"}, "Pt6": {"Vzz_1e21_V_per_m2": 0.71, "asymmetry": 0.98}, "Pt7": {"Vzz_1e21_V_per_m2": -1.27, "asymmetry": 0.29, "Vzz_axis": "at 36° to its shortest bond (to Pt)"}}}, "ground_state": {"method": "r²SCAN", "program": "our DFT code", "energy_above_hull_meV_per_atom": 23, "magnetic_order": "ferromagnetic"}, "notes_on_the_results": {"notes": ["At Pt6, a coarser mesh of k-points changes the gradient by 17%.", "At Pt7, a coarser mesh of k-points changes the gradient by 7%.", "By Löwdin's projections in our DFT code, Pt1's d orbitals hold 8.94 electrons, and dxy + dx²−y² − (dxz + dyz)/2 − dz² is −0.03, with z along the axis of Vzz; Pt4's d orbitals hold 8.98 electrons, and dxy + dx²−y² − (dxz + dyz)/2 − dz² is −0.02, with z along the axis of Vzz; Pt5's d orbitals hold 8.97 electrons, and dxy + dx²−y² − (dxz + dyz)/2 − dz² is −0.05, with z along the axis of Vzz. These counts move charge from anions to cations, so they compare only between sites with like neighbours, and to about 0.03 electron. A positive imbalance makes Vzz more positive, but uneven p orbitals, which aren't counted, often outweigh it.", "The gradient at Pt1, Pt2, Pt3, Pt4, Pt5, Pt6 and Pt7 is what is left of large parts that cancel.", "The gradient at Ni1 and Ni2 is less sure than the known error says. In our repeats of gradients over 0.3 × 10²¹ V/m² that passed our other checks, our DFT code's and VASP's sizes differed by over a quarter at 17 of 48 sites of Ni, against 4% of the sites of most other elements.", "At Ni1 and Ni2, a coarser mesh of k-points may change the gradient by up to a quarter, or by 0.04 × 10²¹ V/m² where it is small.", "We haven't compared a gradient at Pt1, Pt2, Pt3, Pt4, Pt5, Pt6 and Pt7 with measurement, so the known error doesn't cover it.", "Where the asymmetry is near 1, Vzz's sign and axis say little."]}, "run_times": {"this_property": ["Our DFT code, r²SCAN single point with electric field gradients (16 atoms, 768 k-points, spin-polarised): 2.5 min on 16 vCPUs (Intel Xeon).", "Our DFT code, r²SCAN single point with electric field gradients on a coarser k-mesh as a check (16 atoms, 392 k-points, spin-polarised): 4.0 min on 16 vCPUs (Intel Xeon).", "Our DFT code, r²SCAN single point (16 atoms, 480 k-points, spin-polarised): 3.8 min on 16 vCPUs (AMD EPYC).", "Together these used 2.7 vCPU-hours."]}}